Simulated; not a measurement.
{"formula": "MgPd6Zn", "space_group": "P4/mmm", "property": "plasma frequency and Fermi velocity", "method": {"name": "r²SCAN", "program": "The DFT code and BoltzTraP2 26.3.1", "known_error": "In our tests on 28 metals, its plasma frequencies missed the measured ones by 13% in the median and were mostly too high, most of all in the magnets Fe and FeSn, at 1.7 and 2.6 times the measured."}, "notes": ["BoltzTraP2 interpolated the bands from 2795 irreducible k-points. The sums over the Fermi surface are at 300 K, without spin–orbit coupling. The plasma frequency is Drude's, unscreened. All electrons are taken to have one mean free path λ, which isn't calculated. Correlations that make electrons heavier are left out."], "values": {"plasma_frequency_eV": 5.47, "rms_fermi_velocity_1e5_m_per_s": 4.09, "resistivity_times_mean_free_path_1e-16_ohm_m2": 8.17, "lowest_plasma_frequency_eV": 5.32, "highest_plasma_frequency_eV": 5.55, "resistivity_times_mean_free_path_along_best_axis_1e-16_ohm_m2": 8.02, "resistivity_times_mean_free_path_along_worst_axis_1e-16_ohm_m2": 8.51}, "structure": {"cell": {"a": 5.496, "c": 3.932}, "sites": [["Mg", "1a", 0, 0, 0], ["Pd", "2f", 0, 0.5, 0], ["Pd", "4k", 0.2536, 0.2536, 0.5], ["Zn", "1c", 0.5, 0.5, 0]], "relaxed_in": "r²SCAN", "starting_structure": "a calculated one from the Alexandria database"}, "ground_state": {"method": "r²SCAN", "program": "dft", "energy_above_hull_meV_per_atom": 35, "magnetic_order": "none"}, "notes_on_the_results": {"notes": ["The plasma frequency is 5.55 eV in the ab plane and 5.32 along c, with a root mean square of 5.47. On their own k-mesh, these sums have 1.02 states per eV and atom at the Fermi level.", "The resistivity times λ is 8.02 × 10⁻¹⁶ Ω m² in the ab plane and 8.51 along c, with a harmonic mean of 8.17."]}, "run_times": {"this_property": ["r²SCAN single point with band energies, 2 runs (8 atoms, 350 k-points): 17 s (bands at 70 k-points) and 19 s (bands at 180 k-points) on 4 vCPUs (AMD EPYC).", "r²SCAN single point with band energies, 9 runs (8 atoms, 350 k-points): from 9 s (bands at 420 k-points) to 17 s (bands at 1,080 k-points) on 16 vCPUs (AMD EPYC), summing to 2.0 min.", "BoltzTraP2, band interpolation and Boltzmann transport, 5 runs (8 atoms, 8 bands): from 11 s (70 irreducible k-points) to 81 s (2,795 irreducible k-points) on 4 vCPUs (AMD EPYC), summing to 2.2 min.", "Together these used 44 vCPU-minutes."]}}